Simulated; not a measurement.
{"material": "amorphous B₄₆H₂₇N₂₇ at 2.744 g/cm³", "nominal_atomic_percent": {"B": 46.0, "H": 27.0, "N": 27.0}, "how_its_cells_were_made": "Learned potentials (NEPs) cooled 6 melts of about 122 atoms (starting temperature 4000 K) at 8.8 to 140 K/ps, at the stated density. Of several coolings of each, the amorphous one of lowest energy was annealed by the learned potential PET-MAD. The amorphous ones were 6 from NEP89. VASP, in r²SCAN+rVV10 without spin, then relaxed each glass's atoms at 0 K. Springs hindered gas molecules from forming while it was hot. The density is an input. So fast a quench leaves far more dangling bonds than a real film has, and the composition may really crystallise or unmix.", "cell": "Number 3 of 6. One cell's values scatter about the glass's.", "atoms_in_the_cell": {"B": 56, "H": 33, "N": 33}, "structure": {"method": "A learned potential's quench, last relaxed in r²SCAN+rVV10 by our DFT code.", "cubic_cell_side_angstrom": 8.734, "positions_angstrom": {"B": [[0.48, 4.49, 5.12], [7.99, 2.11, 5.77], [0.31, 5.43, 2.14], [1.76, 8.55, 2.26], [6.37, 1.15, 1.95], [8.45, 6.79, 4.59], [0.64, 5.76, 8.4], [7.34, 4.66, 7.19], [4.74, 4.07, 7.58], [4.81, 6.42, 3.23], [7.13, 7.71, 4.44], [3.43, 3.4, 5.21], [2.64, 4.55, 4.17], [0.46, 3.18, 6.26], [4.98, 2.75, 3.0], [5.33, 5.55, 4.89], [7.06, 5.69, 0.7], [8.02, 8.05, 1.52], [4.27, 1.7, 6.93], [1.73, 3.02, 5.17], [6.27, 6.76, 5.69], [7.26, 0.62, 8.0], [4.2, 0.48, 2.24], [8.66, 1.37, 1.59], [5.67, 7.86, 0.68], [0.3, 8.7, 6.09], [2.27, 4.92, 1.51], [5.04, 2.22, 5.43], [1.62, 6.32, 5.97], [0.9, 0.04, 8.51], [1.12, 6.28, 3.4], [6.57, 2.82, 4.98], [4.95, 0.44, 5.69], [4.56, 5.8, 1.61], [2.26, 1.56, 1.19], [4.6, 8.31, 3.62], [6.58, 6.2, 4.05], [7.32, 3.38, 2.45], [6.1, 0.25, 4.25], [7.9, 5.08, 4.2], [3.13, 6.0, 8.12], [5.04, 4.24, 1.48], [3.34, 7.23, 3.84], [3.8, 5.74, 4.53], [3.23, 8.27, 0.28], [3.93, 7.85, 6.56], [7.76, 4.0, 5.74], [3.48, 8.5, 4.97], [5.53, 7.93, 6.79], [6.08, 7.7, 3.14], [0.54, 3.4, 0.36], [2.82, 1.67, 3.71], [4.52, 6.25, 6.18], [3.03, 6.98, 5.46], [1.16, 3.25, 2.76], [6.59, 8.64, 5.76]], "H": [[6.39, 2.87, 7.23], [2.12, 3.06, 7.65], [6.49, 1.21, 3.75], [3.01, 1.97, 0.4], [5.27, 6.09, 8.46], [1.92, 4.61, 7.12], [4.63, 2.54, 0.4], [8.44, 6.73, 6.69], [0.48, 7.32, 3.81], [6.46, 5.05, 2.36], [2.37, 2.28, 5.85], [2.13, 0.53, 6.9], [6.95, 6.14, 6.4], [8.66, 0.15, 3.41], [2.63, 0.65, 4.81], [2.61, 6.78, 2.02], [0.76, 1.61, 4.1], [8.12, 3.27, 0.23], [5.57, 4.48, 5.28], [6.99, 7.37, 7.99], [2.17, 7.67, 7.49], [3.2, 1.3, 7.16], [3.41, 3.6, 0.48], [5.03, 1.49, 7.81], [6.73, 1.61, 8.38], [7.95, 1.89, 4.58], [0.7, 0.31, 5.02], [6.08, 4.23, 3.8], [1.01, 1.95, 7.67], [4.43, 3.82, 2.51], [6.5, 3.55, 8.66], [7.45, 6.49, 2.51], [0.81, 6.93, 8.71]], "N": [[0.3, 7.12, 5.97], [0.96, 4.81, 0.82], [0.28, 0.12, 2.46], [1.48, 2.3, 3.91], [1.49, 5.39, 4.66], [5.08, 1.65, 2.07], [3.17, 5.81, 0.9], [4.4, 3.54, 0.28], [2.21, 7.25, 2.88], [1.02, 2.38, 1.43], [6.58, 8.38, 1.83], [1.1, 2.99, 7.7], [7.87, 5.54, 8.16], [2.38, 4.12, 2.72], [8.53, 4.18, 2.96], [4.35, 8.43, 0.98], [3.13, 7.55, 7.78], [7.47, 2.0, 1.98], [4.29, 5.43, 7.37], [1.95, 0.03, 0.74], [4.03, 2.44, 4.2], [7.67, 0.7, 6.47], [6.28, 3.26, 3.59], [7.99, 6.47, 1.65], [8.34, 0.26, 0.3], [1.76, 5.57, 7.35], [6.56, 4.4, 1.57], [1.19, 0.37, 7.18], [6.32, 8.15, 8.06], [6.27, 3.76, 7.69], [4.23, 3.14, 6.46], [2.79, 0.96, 2.49], [5.67, 6.37, 0.65]]}}, "density": {"method": "It's an input.", "g_per_cm3": 2.74}, "pressure": {"method": "The static pressure at that density, in r²SCAN+rVV10 by our DFT code.", "known_error": "It was within 1.5 GPa of VASP's in 19 films. It depends on the quench, and isn't a prediction of a deposited film's stress.", "caution": "Some of these results are doubtful; see the notes after them.", "gpa": 28.2, "notes_on_the_results": {"caution": ["At this density the quenched network is strongly compressed, so the values below aren't those of a film that is free of stress."]}}, "thermal_conductivity": {"method": "Calculated by the harmonic theory of Allen and Feldman, in r²SCAN+rVV10 without spin, by our plane-wave PAW DFT code. That relaxed the cell's atoms again at its volume, to 0.003 eV/Å, and found its force constants by perturbation theory, at 500 eV and the k-point (¼, ¼, ¼). They were interpolated to 4×4×4 wavevectors, with the long-ranged forces of the Born charges. A mode's diffusivity sums its couplings to the others by the heat flux, and we gave that sum's delta function a Gaussian's standard deviation of 2.5 meV, which is four spacings of the lower half of the modes. The modes have Bose–Einstein statistics, and the structure is frozen at every temperature. Anharmonicity, the long free paths of sound waves, any electrons' heat and a film's interfaces are left out.", "known_error": "It failed its check, and can read far too low. For 17 films of silicon nitride, silicon and carbon at room temperature, it gave a median 0.7 of the measured value, and 0.4 to 1.0 for eight in ten. It told them apart no better than one constant does. Hydrogenated silicon came out at a third of the measured value, and a bulk diamond-like carbon at under a tenth. Three carbon films read 0.8 to 1.5 at room temperature, and 0.4 to 0.9 at 100 K.", "cautions": ["Some of these results are doubtful; see the notes after them."], "at_300_k_w_per_m_k": 1.91, "along_x_y_and_z_at_300_k_w_per_m_k": [2.15, 1.7, 1.89], "by_temperature_w_per_m_k": {"100 K": 0.493, "150 K": 0.91, "200 K": 1.3, "250 K": 1.64, "300 K": 1.91, "400 K": 2.32, "500 K": 2.59, "600 K": 2.77}, "notes_on_the_results": {"cautions": ["In this cell, halving or doubling the Gaussian changes the value at 300 K by 15%.", "In this cell, halving or doubling the Gaussian changes the value at 100 K by 42%."]}}, "dielectric_response": {"method": "Perturbation theory in r²SCAN+rVV10 by our DFT code, on a shifted 2×2×2 mesh, with the ions' part from the harmonic modes at Γ. One soft mode can dominate that part in a cell.", "known_error": "These weren't checked against measurements, and defect levels in a quenched cell's gap can inflate them. In 16 cells the electronic constant was a median 7% above that of a method in VASP, and the static one 11%.", "electronic_dielectric_constant": 6.2, "static_dielectric_constant": 9.8, "mean_born_charges_e": {"B": 1.1, "H": 0.11, "N": -1.98}}, "run_times": ["r²SCAN+rVV10 relaxation, perturbation theory with a field and Allen–Feldman sums in our DFT code (122 atoms): 399 s on 16 vCPUs (AMD EPYC)."]}